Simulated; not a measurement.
{"formula": "BaCu3Al2", "space_group": "Cmcm", "property": "orbital make-up of the electronic states", "method": {"name": "r²SCAN, with Löwdin's projections of the states", "program": "our DFT code", "known_error": "In our tests on 61 crystals, our DFT code and VASP agreed within 0.05 eV on a centre and 1 point on a share nine times in ten, but another choice of orbitals often changes a share by 10 to 60% of itself, and typically moves a centre by 0.1 eV, or by 0.3 for an early metal's d and 0.7 for a metal's p."}, "notes": ["Our DFT code projects the states on free atoms' orbitals, made orthogonal by Löwdin's method, and our own script averages over energy, so counts and shares are approximate.", "A shell's centre is the mean energy of the middle 80% of its filled states, over all its element's atoms, and its marks are the means around their 10% and 90% points. Its count includes its share of the bonds, so a formally empty shell has one too.", "Energies are from the Fermi level, and states are counted down to −12 eV, or −17 for Ba 5p and Al 3p. A shell may have gaps between its marks, so its centre is a mean and needn't be a level. Weight in a distant band can pull a mark far out, and the centre too.", "Densities of states are of both spins, and are converged to about 5%, except beside narrow peaks and in dips. Those at the Fermi level are averaged over about 0.1 eV, so beside a steep edge they take in its tail.", "The rest of the states lies in shells that aren't named, such as most elements' outer s, or in no orbital, as between the atoms. Most metals' empty p shells aren't projected on, so their neighbours' counts and shares take in part of that weight.", "The empty d shell of Ba is projected on for the shares, and not for the counts.", "The d shell of Ba is wide enough to take in part of the neighbours' states, so its weight at the Fermi level can be too high.", "These states are calculated without spin–orbit coupling, which would split Ba 5p."], "structure": {"cell": {"a": 10.572, "b": 8.066, "c": 5.275}, "sites": [["Ba", "4c", 0, 0.1675, 0.25], ["Cu", "4c", 0, 0.5762, 0.25], ["Cu", "8g", 0.2025, 0.7682, 0.25], ["Al", "8e", 0.3033, 0, 0]], "relaxed_in": "r²SCAN", "starting_structure": "a calculated one from the Alexandria database"}, "values": {"filled_shells": {"Ba 5p": {"electrons_per_atom": 6.0, "centre_eV": -13.7, "lower_mark_eV": -14.0, "upper_mark_eV": -12.9}, "Cu 3d": {"electrons_per_atom": 9.8, "centre_eV": -3.23, "lower_mark_eV": -4.0, "upper_mark_eV": -2.5}, "Al 3p": {"electrons_per_atom": 2.9, "centre_eV": -3.01, "lower_mark_eV": -6.7, "upper_mark_eV": -0.4}}, "states_at_the_fermi_level_per_eV_per_atom": 0.46, "mean_states_per_eV_per_atom_in_ranges_from_the_fermi_level": {"−1.5 to 0 eV": 0.39, "−0.3 to 0 eV": 0.46, "0 to 0.3 eV": 0.43, "0 to 1.5 eV": 0.32}, "shares_at_the_fermi_level_percent": {"Al 3p": 37, "Ba 5d": 30, "Cu 3d": 11, "the rest": 22}, "states_at_the_fermi_level_per_eV_per_atom_of_its_element": {"Ba 5d": 0.83, "Cu 3d": 0.1, "Al 3p": 0.5}}, "ground_state": {"method": "r²SCAN", "program": "our DFT code", "energy_above_hull_meV_per_atom": 4, "magnetic_order": "none"}, "notes_on_the_results": {"notes": ["Within 1.5 eV of the Fermi level the density of states, per eV and atom and averaged over about 0.1 eV, is highest (0.48) at −0.90 eV. Within 1.5 eV of the Fermi level it is lowest (0.23) at +1.10 eV."]}, "run_times": {"this_property": ["Our DFT code, r²SCAN single point with density of states, 2 runs (12 atoms, 252 k-points, 1,300-point k-mesh for the density of states): 27 to 31 s each on 16 vCPUs (AMD EPYC).", "Of these, the runs added for the analysis of the shells (methods run: r²SCAN) used 8.3 vCPU-minutes.", "Of these, the runs added for the analysis of the Fermi level (methods run: r²SCAN) used 7.2 vCPU-minutes.", "A calculation may also rest on runs that weren't added for it."]}}